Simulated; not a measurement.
{"formula": "LuCoO3", "space_group": "Pnma", "property": "effective masses", "method": {"name": "r²SCAN+U without spin–orbit coupling or phonons, as the bare bands' conductivity masses, averaged over each edge's carriers at 300 K", "program": "The DFT code and BoltzTraP2 26.3.1"}, "notes": ["A carrier's mass is the harmonic mean over directions.", "The distance to the next band is the least at one k-point, among the states within 0.1 eV of the edge.", "r²SCAN puts lutetium's filled 4f level too high, so it may form the valence top here or mix into it, where a real crystal's doesn't.", "Coordinates of k are in the reciprocal axes of the conventional cell.", "The remaining notes are on the crystal's structure and ground state.", "A real form can lie above another if it is made at high pressure or temperature. DFT can also misrank two forms, as r²SCAN puts rutile above anatase, and hcp Co above bcc.", "In a compound of low-spin Fe, Co or Ni without moments, the gap in r²SCAN+U can be too wide as well as too narrow."], "caution": "Some of these results are doubtful; see the notes after them.", "structure": {"cell": {"a": 5.397, "b": 7.287, "c": 5.059}, "sites": [["Lu", "4c", 0.0752, 0.25, 0.4783], ["Co", "4a", 0, 0, 0], ["O", "4c", 0.4664, 0.25, 0.6087], ["O", "8d", 0.1966, 0.5538, 0.6899]], "relaxed_in": "r²SCAN+U (U = 2.3 eV on Co)", "starting_structure": "a measured one from the Crystallography Open Database"}, "values": {"electron_mass_mₑ": 1.5, "electron_masses_by_direction_mₑ": {"along a": 1.0, "along c": 1.0, "along b": 17}, "electron_density_of_states_mass_mₑ": 3.8, "effective_density_of_conduction_states_at_300_K_per_cm3": 1.8e+20, "conduction_bottom_at": "Γ", "distance_to_the_next_conduction_band_eV": 0.0, "hole_mass_mₑ": 6.2, "hole_masses_by_direction_mₑ": {"along a": 3.9, "along c": 8.3, "along b": 9.9}, "hole_density_of_states_mass_mₑ": 17, "effective_density_of_valence_states_at_300_K_per_cm3": 1.7e+21, "valence_top_at": "zone-boundary point k = (0.5, 0, 0.5)", "distance_to_the_next_valence_band_eV": 0.0}, "ground_state": {"method": "r²SCAN+U", "program": "dft", "energy_above_hull_meV_per_atom": 24, "magnetic_order": "none"}, "notes_on_the_results": {"notes": ["Two bands meet at the valence top, to within 5 meV.", "The remaining notes are on the crystal's structure and ground state.", "The crystal lies 24 meV per atom above another structure of this formula, one from our own calculations in space group P2_1/m."], "on_the_method": {"known_error": "We have no test on bands as narrow as its holes', whose masses depend strongly on the functional and the U, and whose real carriers often hop as small polarons."}}, "run_times": {"this_property": ["r²SCAN+U single point with band energies, 5 runs (20 atoms, 200 k-points): from 22 s (bands at 60 k-points) to 40 s (bands at 320 k-points) on 16 vCPUs, summing to 2.6 min.", "r²SCAN+U single point with band energies (20 atoms, 200 k-points, bands at 1 k-point): 19 s on 4 vCPUs (AMD EPYC).", "BoltzTraP2, band interpolation and Boltzmann transport (20 atoms, 12 bands, 552 irreducible k-points): 9 s on 4 vCPUs (AMD EPYC).", "Together these used 43 vCPU-minutes."]}}